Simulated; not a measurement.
{"formula": "AlB2", "space_group": "P6/mmm", "property": "surface energy and work function", "of": {"face": "(1 0 -1 0)", "termination": "half a plane of Al, with B at 0.86 Å beneath it as cut"}, "method": {"name": "r²SCAN on a slab", "program": "dft", "known_error": "In our r²SCAN tests, work functions were 0.2 eV too low on average and up to 0.7 (37 faces of 16 crystals), and five elements' mean surface energies within 21% of measurement; compounds' are untested."}, "notes": ["The surface stress is rough: in our test on one face of a metal, it went from 0.8 to 1.9 N/m with the mesh and the thickness.", "The cut leaves half of one plane on each side, and a face that ends in a whole plane can have very different values.", "The cut breaks 61.3 Al–B (2.38 Å) and 10.2 B–B (1.73 Å) bonds per nm², for the two new faces together.", "The slab is bare and stoichiometric. A learned potential (PET-OMat) chose its cut and starting positions, from which r²SCAN relaxed it. A reconstruction may have been missed, and no other thickness was tried."], "structure": {"cell": {"a": 2.993, "c": 3.269}, "sites": [["Al", "1a", 0, 0, 0], ["B", "2d", "1/3", "2/3", 0.5]], "relaxed_in": "r²SCAN", "starting_structure": "a calculated one from the Materials Project", "slab": {"atoms": 36, "thickness_A": 15.6, "surface_cell": {"a": 2.99, "b": 6.54, "gamma": 90.0}}}, "values": {"surface_energy_J_per_m2": 2.39, "work_function_eV": 4.07, "tensile_surface_stress_averaged_over_directions_N_per_m": 2.3, "outer_atoms_move_out_from_slab_middle_A": {"Al": -0.11}}, "ground_state": {"method": "r²SCAN", "program": "dft", "energy_above_hull_meV_per_atom": 18, "magnetic_order": "none"}, "run_times": {"this_property": ["The learned potential PET-OMat, screening and relaxations of candidate slabs, 3 runs (at most 112 atoms): from 21 s (1 face) to 96 s (12 faces) on 16 vCPUs (Intel Xeon), summing to 2.3 min.", "r²SCAN relaxation in a fixed cell, 4 runs (cell with vacuum): from 15 s (15 atoms, 169 k-points, 4 steps) to 1.7 min (36 atoms, 78 k-points, 6 steps) on 16 vCPUs (AMD EPYC), summing to 3.1 min.", "r²SCAN single point, 4 runs: from 1 s (3 atoms, 7,220 k-points) to 14 s (3 atoms, 11,552 k-points) on 4 vCPUs (AMD EPYC), summing to 31 s.", "r²SCAN single point, 4 runs: from 2 s (6 atoms, 4,180 k-points) to 29 s (36 atoms, 171 k-points, cell with vacuum) on 16 vCPUs (AMD EPYC), summing to 48 s.", "Together these used 1.7 vCPU-hours.", "These runs were for 4 cuts of its faces together."]}}